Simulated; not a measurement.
{"series": "Ions by the loss of H from ScHₙ, in the gas", "what_changes": "the number of H ligands, n", "about": "These values are gathered from the members' own records, and the series may have further members that aren't given here. A pair of members is compared in the methods that have both. The methods disagree on it if two put it in opposite orders, each by more than any stated margin, and it's otherwise too close to tell if one is within that margin. Signs are counted likewise. A percentage is null where the mean size is within the margin. Agreement between methods doesn't show that they're right.", "quantities": [{"quantity": "the threshold at 0 K of dissociative attachment, with the electron on what is lost, in eV", "methods_and_checks": ["A threshold is the least energy that an electron has to bring for the parts at rest, with no barrier or resonance calculated, and a negative one means that the step gives out energy. Single points in PySCF, in a triple-zeta basis with diffuse functions (quadruple zeta for CCSD(T)), on ωB97X-D3(BJ) structures, with a shared spin–orbit shift and, unless the value is vertical, zero-point energy. A member may never have been made. Each ion has the lowest form that any start reached. Other isomers weren't searched for, and may lie lower. Thresholds of attachment aren't checked against measurements."], "members": [{"member": "e⁻ + ScH → Sc + H⁻", "note": "The methods disagree on the spin of ScH: the triplet is lower in PBE0-D3(BJ) and r²SCAN-D4, by up to 0.02 eV. The relaxed ScH is taken as the singlet in every method. In ωB97M-V, ScH is a mixture of spins (⟨S²⟩ is 0.34, against 0.00 for a pure singlet), and no energy is corrected for that.", "ωB97M-V": 1.52, "PBE0-D3(BJ)": 1.72, "r²SCAN-D4": 1.89, "B2GP-PLYP-D3(BJ)": 1.61, "CCSD(T)": 1.54}, {"member": "e⁻ + ScH2 → ScH + H⁻", "note": "The methods disagree on the spin of ScH: the triplet is lower in PBE0-D3(BJ) and r²SCAN-D4, by up to 0.02 eV. The relaxed ScH is taken as the singlet in every method. In ωB97M-V, ScH is a mixture of spins (⟨S²⟩ is 0.34, against 0.00 for a pure singlet), and no energy is corrected for that.", "ωB97M-V": 1.98, "PBE0-D3(BJ)": 2.14, "r²SCAN-D4": 2.1, "B2GP-PLYP-D3(BJ)": 2.21, "CCSD(T)": 1.96}, {"member": "e⁻ + ScH3 → ScH2 + H⁻", "ωB97M-V": 2.22, "PBE0-D3(BJ)": 2.26, "r²SCAN-D4": 2.23, "B2GP-PLYP-D3(BJ)": 2.44, "CCSD(T)": 2.39}], "agreement": {"margin": 0.05, "all methods": {"on_each_member's_sign": {"agree": 3, "disagree": 0}, "on_each_pair's_order": {"agree": 3, "disagree": 0}}, "PBE0-D3(BJ) against ωB97M-V": {"on_each_member's_sign": {"agree": 3, "disagree": 0}, "on_each_pair's_order": {"agree": 3, "disagree": 0}, "mean_difference": 0.133, "mean_absolute_difference_as_percent_of_the_mean_size": 7.0, "mean_absolute_difference_in_changes_between_members_as_percent_of_their_mean_size": 22.9}, "r²SCAN-D4 against ωB97M-V": {"on_each_member's_sign": {"agree": 3, "disagree": 0}, "on_each_pair's_order": {"agree": 3, "disagree": 0}, "mean_difference": 0.167, "mean_absolute_difference_as_percent_of_the_mean_size": 8.7, "mean_absolute_difference_in_changes_between_members_as_percent_of_their_mean_size": 51.4}, "B2GP-PLYP-D3(BJ) against ωB97M-V": {"on_each_member's_sign": {"agree": 3, "disagree": 0}, "on_each_pair's_order": {"agree": 3, "disagree": 0}, "mean_difference": 0.18, "mean_absolute_difference_as_percent_of_the_mean_size": 9.4, "mean_absolute_difference_in_changes_between_members_as_percent_of_their_mean_size": 20.0}, "CCSD(T) against ωB97M-V": {"on_each_member's_sign": {"agree": 3, "disagree": 0}, "on_each_pair's_order": {"agree": 3, "disagree": 0}, "mean_difference": 0.0567, "mean_absolute_difference_as_percent_of_the_mean_size": 3.7, "mean_absolute_difference_in_changes_between_members_as_percent_of_their_mean_size": 27.1}}}, {"quantity": "the threshold at 0 K of dissociative ionisation, in eV", "methods_and_checks": ["A threshold is the least energy that an electron has to bring for the parts at rest, with no barrier or resonance calculated, and a negative one means that the step gives out energy. Single points in PySCF, in a triple-zeta basis with diffuse functions (quadruple zeta for CCSD(T)), on ωB97X-D3(BJ) structures, with a shared spin–orbit shift and, unless the value is vertical, zero-point energy. A member may never have been made. Each ion has the lowest form that any start reached. Other isomers weren't searched for, and may lie lower. The check that follows covers only the members that are marked as within it. On 16 measured thresholds of dissociative ionisation (of halomethanes, three hydrides and three carbonyls), ωB97M-V is off by a mean of 0.25 eV (2.1%), which passes the limit of 3% that was set beforehand, as do its trends."], "members": [{"member": "e⁻ + ScH → Sc⁺ + H + 2 e⁻", "note": "The methods disagree on the spin of ScH: the triplet is lower in PBE0-D3(BJ) and r²SCAN-D4, by up to 0.02 eV. The relaxed ScH is taken as the singlet in every method. In ωB97M-V, ScH is a mixture of spins (⟨S²⟩ is 0.34, against 0.00 for a pure singlet), and no energy is corrected for that. Its own record has more doubts.", "ωB97M-V": 8.75, "PBE0-D3(BJ)": 8.64, "r²SCAN-D4": 8.69, "B2GP-PLYP-D3(BJ)": 8.59, "CCSD(T)": 8.82}, {"member": "e⁻ + ScH2 → ScH⁺ + H + 2 e⁻", "ωB97M-V": 8.96, "PBE0-D3(BJ)": 8.95, "r²SCAN-D4": 9.12, "B2GP-PLYP-D3(BJ)": 8.98, "CCSD(T)": 9.14}, {"member": "e⁻ + ScH3 → ScH2⁺ + H + 2 e⁻", "note": "The methods disagree on the spin of ScH2⁺: the triplet is lower in PBE0-D3(BJ), by up to 0.02 eV. The relaxed ScH2⁺ is taken as the singlet in every method.", "ωB97M-V": 9.68, "PBE0-D3(BJ)": 9.58, "r²SCAN-D4": 9.63, "B2GP-PLYP-D3(BJ)": 9.68, "CCSD(T)": 9.81}], "agreement": {"margin": 0.05, "all methods": {"on_each_member's_sign": {"agree": 3, "disagree": 0}, "on_each_pair's_order": {"agree": 3, "disagree": 0}}, "PBE0-D3(BJ) against ωB97M-V": {"on_each_member's_sign": {"agree": 3, "disagree": 0}, "on_each_pair's_order": {"agree": 3, "disagree": 0}, "mean_difference": -0.0733, "mean_absolute_difference_as_percent_of_the_mean_size": 0.8, "mean_absolute_difference_in_changes_between_members_as_percent_of_their_mean_size": 10.8}, "r²SCAN-D4 against ωB97M-V": {"on_each_member's_sign": {"agree": 3, "disagree": 0}, "on_each_pair's_order": {"agree": 3, "disagree": 0}, "mean_difference": 0.0167, "mean_absolute_difference_as_percent_of_the_mean_size": 1.0, "mean_absolute_difference_in_changes_between_members_as_percent_of_their_mean_size": 23.7}, "B2GP-PLYP-D3(BJ) against ωB97M-V": {"on_each_member's_sign": {"agree": 3, "disagree": 0}, "on_each_pair's_order": {"agree": 3, "disagree": 0}, "mean_difference": -0.0467, "mean_absolute_difference_as_percent_of_the_mean_size": 0.7, "mean_absolute_difference_in_changes_between_members_as_percent_of_their_mean_size": 19.4}, "CCSD(T) against ωB97M-V": {"on_each_member's_sign": {"agree": 3, "disagree": 0}, "on_each_pair's_order": {"agree": 3, "disagree": 0}, "mean_difference": 0.127, "mean_absolute_difference_as_percent_of_the_mean_size": 1.4, "mean_absolute_difference_in_changes_between_members_as_percent_of_their_mean_size": 11.8}}}, {"quantity": "the threshold at 0 K of dissociative attachment, with the electron on what remains, in eV", "methods_and_checks": ["A threshold is the least energy that an electron has to bring for the parts at rest, with no barrier or resonance calculated, and a negative one means that the step gives out energy. Single points in PySCF, in a triple-zeta basis with diffuse functions (quadruple zeta for CCSD(T)), on ωB97X-D3(BJ) structures, with a shared spin–orbit shift and, unless the value is vertical, zero-point energy. A member may never have been made. Each ion has the lowest form that any start reached. Other isomers weren't searched for, and may lie lower. Thresholds of attachment aren't checked against measurements."], "members": [{"member": "e⁻ + ScH2 → ScH⁻ + H", "ωB97M-V": 2.11, "PBE0-D3(BJ)": 1.99, "r²SCAN-D4": 2.07, "B2GP-PLYP-D3(BJ)": 2.07, "CCSD(T)": 1.99}, {"member": "e⁻ + ScH3 → ScH2⁻ + H", "note": "In ωB97M-V, ScH2⁻ is a mixture of spins (⟨S²⟩ is 0.46, against 0.00 for a pure singlet), and no energy is corrected for that.", "ωB97M-V": 2.34, "PBE0-D3(BJ)": 2.07, "r²SCAN-D4": 2.08, "B2GP-PLYP-D3(BJ)": 2.3, "CCSD(T)": 2.26}], "agreement": {"margin": 0.05, "all methods": {"on_each_member's_sign": {"agree": 2, "disagree": 0}, "on_each_pair's_order": {"agree": 0, "disagree": 0, "too_close_to_tell": 1}}, "PBE0-D3(BJ) against ωB97M-V": {"on_each_member's_sign": {"agree": 2, "disagree": 0}, "on_each_pair's_order": {"agree": 1, "disagree": 0}, "mean_difference": -0.195, "mean_absolute_difference_as_percent_of_the_mean_size": 8.8, "mean_absolute_difference_in_changes_between_members_as_percent_of_their_mean_size": 65.2}, "r²SCAN-D4 against ωB97M-V": {"on_each_member's_sign": {"agree": 2, "disagree": 0}, "on_each_pair's_order": {"agree": 0, "disagree": 0, "too_close_to_tell": 1}, "mean_difference": -0.15, "mean_absolute_difference_as_percent_of_the_mean_size": 6.7, "mean_absolute_difference_in_changes_between_members_as_percent_of_their_mean_size": 95.7}, "B2GP-PLYP-D3(BJ) against ωB97M-V": {"on_each_member's_sign": {"agree": 2, "disagree": 0}, "on_each_pair's_order": {"agree": 1, "disagree": 0}, "mean_difference": -0.04, "mean_absolute_difference_as_percent_of_the_mean_size": 1.8, "mean_absolute_difference_in_changes_between_members_as_percent_of_their_mean_size": 0.0}, "CCSD(T) against ωB97M-V": {"on_each_member's_sign": {"agree": 2, "disagree": 0}, "on_each_pair's_order": {"agree": 1, "disagree": 0}, "mean_difference": -0.1, "mean_absolute_difference_as_percent_of_the_mean_size": 4.5, "mean_absolute_difference_in_changes_between_members_as_percent_of_their_mean_size": 17.4}}}]}